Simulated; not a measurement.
{"formula": "CuAuBr4", "space_group": "C2/c", "property": "spin–orbit splittings at the band edges", "method": {"name": "r²SCAN with spin–orbit coupling", "program": "dft", "known_error": "In our tests on 11 semiconductors with no atom heavier than tellurium, r²SCAN's split-off energies were typically 5% under the measured ones (in Carrier and Wei, arXiv:cond-mat/0403409), while its gaps are usually too narrow, and its spin splittings have had only one test against measurement (Sakano et al., arXiv:1205.3005)."}, "notes": ["The bands, and so the gap, were made self-consistent with spin–orbit coupling, with no atom moved.", "The crystal has an inversion, which with time reversal keeps every level twofold, so no band's spins are split.", "Coordinates of k are in the reciprocal axes of the conventional cell.", "The remaining notes are on the crystal's structure and ground state.", "r²SCAN binds monovalent Cu in halides too weakly against divalent Cu and the metal, by 0.3 to 0.5 eV for each Cu atom in our tests against measurement. So it makes the real CuCl, CuBr and CuI unstable, and halides with less Cu too stable.", "r²SCAN+rVV10 puts Cu's and Ag's filled d levels too high, so such a compound's gap is typically 1 to 2 eV too narrow, and can close."], "structure": {"cell": {"a": 12.936, "b": 4.172, "c": 12.971, "beta": 109.7}, "sites": [["Cu", "4e", 0, 0.4366, 0.25], ["Au", "4a", 0, 0, 0], ["Br", "8f", 0.1171, 0.3377, 0.6546], ["Br", "8f", 0.125, 0.1194, 0.3967]], "relaxed_in": "r²SCAN+rVV10", "starting_structure": "a calculated one, made by putting other elements into a structure from the Materials Project or the Crystallography Open Database and relaxing it with the learned potential PET-OMat"}, "values": {"r²SCAN_gap_without_the_coupling_eV": 0.09, "r²SCAN_gap_with_the_coupling_eV": 0.11, "valence_top_at": "near k = (0, 0.22, 0)", "conduction_bottom_at": "zone-boundary point k = (1, 0, 0)", "valence_spin_splitting_meV": 0, "valence_spin_splitting_coefficient_α_eV_Å": 0, "conduction_spin_splitting_meV": 0, "conduction_spin_splitting_coefficient_α_eV_Å": 0}, "ground_state": {"method": "r²SCAN+rVV10", "program": "dft", "energy_above_hull_meV_per_atom": 28, "magnetic_order": "none"}, "notes_on_the_results": {"notes": ["Without the coupling, neither edge is a threefold level that lies clear of the other bands, so no split-off energy is given.", "The remaining notes are on the crystal's structure and ground state.", "Another structure of this formula, one from Alexandria in space group C2/c too but with its atoms arranged differently, lies 13 meV per atom below the crystal."]}, "run_times": {"this_property": ["r²SCAN single point, 2 runs (12 atoms): 9 s (36 k-points) and 34 s (135 k-points) on 4 vCPUs (Intel Xeon).", "r²SCAN single point with band energies, 2 runs (12 atoms, 108 k-points): 5 s (bands at 23 k-points) and 25 s (bands at 127 k-points) on 16 vCPUs.", "r²SCAN+SOC single point with band energies (12 atoms, 54 k-points, with a search for the band edges over many further k-points): 26 s on 16 vCPUs (AMD EPYC).", "Together these used 18 vCPU-minutes."]}}